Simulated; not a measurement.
{"formula": "LiTlO2", "space_group": "I4_1/amd", "property": "orbital make-up of the electronic states", "method": {"name": "r²SCAN, with Löwdin's projections of the states", "program": "our DFT code", "known_error": "In our tests on 61 crystals, our DFT code and VASP agreed within 0.05 eV on a centre and 1 point on a share nine times in ten, but another choice of orbitals often changes a share by 10 to 60% of itself, and typically moves a centre by 0.1 eV, or by 0.3 for an early metal's d and 0.7 for a metal's p."}, "notes": ["Our DFT code projects the states on free atoms' orbitals, made orthogonal by Löwdin's method, and our own script averages over energy, so counts and shares are approximate.", "A shell's centre is the mean energy of the middle 80% of its filled states, over all its element's atoms, and its marks are the means around their 10% and 90% points. Its count includes its share of the bonds, so a formally empty shell has one too.", "What a shell has below the lowest energy that is counted, as in the 2s bands of N, O and F, is left out, so its count can be short.", "Energies are from the valence-band top, and states are counted down to −12 eV, or −17 for Tl 6s. A shell may have gaps between its marks, so its centre is a mean and needn't be a level. Weight in a distant band can pull a mark far out, and the centre too.", "The shares of the highest filled and the lowest empty state are means over any states that are degenerate with them. Those within 0.3 eV can differ, since a flatter band nearby can outweigh that state.", "The rest of the states lies in shells that aren't named, such as most elements' outer s, or in no orbital, as between the atoms. Most metals' empty p shells aren't projected on, so their neighbours' counts and shares take in part of that weight.", "These states are calculated without spin–orbit coupling, which would split Tl 6p.", "The remaining notes are on the crystal's structure and ground state.", "A real form can lie above another if it is made at high pressure or temperature. DFT can also misrank two forms, as r²SCAN puts rutile above anatase, and hcp Co above bcc."], "structure": {"origin_choice": 2, "cell": {"a": 4.566, "c": 9.166}, "sites": [["Li", "4a", 0, 0.75, 0.125], ["Tl", "4b", 0, 0.25, 0.375], ["O", "8e", 0, 0.25, 0.1301]], "relaxed_in": "r²SCAN", "starting_structure": "a calculated one from the Materials Project"}, "values": {"filled_shells": {"Tl 6s": {"electrons_per_atom": 0.8, "centre_eV": -5.35, "lower_mark_eV": -6.7, "upper_mark_eV": -3.6}, "Tl 6p": {"electrons_per_atom": 0.8, "centre_eV": -3.14, "lower_mark_eV": -6.4, "upper_mark_eV": -1.5}, "O 2p": {"electrons_per_atom": 5.0, "centre_eV": -2.02, "lower_mark_eV": -5.3, "upper_mark_eV": -0.6}}, "shares_within_0.3_eV_of_the_valence_band_top_percent": {"O 2p": 89, "Tl 6p": 1, "the rest": 10}, "shares_within_0.3_eV_of_the_conduction_band_bottom_percent": {"O 2p": 45, "Tl 6s": 20, "Tl 6p": 1, "the rest": 34}, "shares_of_the_highest_filled_state_percent": {"O 2p": 89, "the rest": 11}, "shares_of_the_lowest_empty_state_percent": {"O 2p": 43, "Tl 6s": 19, "the rest": 38}}, "ground_state": {"method": "r²SCAN", "program": "our DFT code", "energy_above_hull_meV_per_atom": 41, "magnetic_order": "none"}, "notes_on_the_results": {"notes": ["The remaining notes are on the crystal's structure and ground state.", "The crystal lies 41 meV per atom above another structure of this formula, one from our own calculations in space group P4/nmm.", "At its size, the gap in r²SCAN is typically 20 to 40% too narrow, by our tests, and can be under half the real one."]}, "run_times": {"this_property": ["Our DFT code, r²SCAN single point with density of states (8 atoms, 7×7×7 k-mesh, 14×14×14 k-mesh for the density of states): 7 s on 16 vCPUs (AMD EPYC)."]}}